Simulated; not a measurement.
{"formula": "K6Na3GaSb4", "space_group": "P6_3/mmc", "property": "point defect", "of": {"defect": "Na on K's site"}, "method": {"name": "r²SCAN+rVV10 supercell at one k-point, searched from several starting structures in PBEsol, corrected for its size, and set against HSE06's band edges", "program": "VASP 6.6.1, with our DFT code for the band edges and the permittivity, our DFT code for the search for higher spins, and pydefect 0.10.1 for the correction", "known_error": "This sort of defect wasn't checked systematically, but donors' levels deeper than 0.1 eV were 0.4 eV from measured ones on average, and anion vacancies' 0.6 eV, and localised holes were up to 0.8 eV too deep; formation energies were 0.5 eV off for Schottky and Frenkel pairs, nearly all in halides, and a like calculation of neutral oxygen vacancies was 0.8 eV off."}, "notes": ["Charges from +2 to −2 were calculated, in a supercell of 56 atoms whose images lie 10.1 Å apart. There, at one mean-value k-point, away from Γ, VASP relaxed 17 defect structures with PBEsol, and then, with r²SCAN+rVV10, the best at each charge that the defect held. A relaxation stops, often at its first step in the second functional, once it is predicted to gain under 4 meV more in the first or 8 meV in the second, and that gain is counted. One that runs out of steps may have up to 50 meV left. The size correction (after Kumagai and Oba) uses a static permittivity of 9.8 to 12.2 by axis.", "The remaining notes are on the crystal's structure and ground state.", "Without spin–orbit coupling, a narrow gap in r²SCAN+rVV10 of a compound of Sb, Te, Hg or Tl can be too wide as well as too narrow."], "caution": "Some of these results are doubtful; see the notes after them.", "values": {"host_band_gap_eV": 1.38, "stable_charges": [1, 0], "further_charges_may_be_stable": true, "transition_levels": [{"charges": "+1/0", "above_valence_band_eV": 0.14, "below_conduction_band_eV": 1.24, "kind": "hole localised at the defect"}], "formation_energy_with_fermi_level_at_valence_band_top_eV": {"+1": 0.03, "0": 0.17, "-1": 1.65, "-2": 3.14}, "formation_energy_with_fermi_level_in_mid_gap_eV": 0.17, "growth_for_these_energies": {"favours_the_defect": "most", "chemical_potentials_from_elements_at_0_K_eV": {"Na": -0.48, "K": -0.61}, "in_equilibrium_with": ["solid K₂NaGaSb₂ from Alexandria", "solid KNa₂Sb from the Materials Project"]}, "opposite_growth": {"chemical_potentials_from_elements_at_0_K_eV": {"Na": -0.48, "K": -0.35}, "in_equilibrium_with": ["solid K₉GaSb₄ (structure by analogy)"], "adds_to_formation_energy_eV": 0.26}, "unpaired_electrons": {"+1": 1, "0": 0}}, "structure": {"cell": {"a": 10.103, "c": 10.422}, "sites": [["K", "12k", 0.208, 0.416, 0.5384], ["Na", "6h", 0.1153, 0.2306, 0.25], ["Ga", "2c", "1/3", "2/3", 0.25], ["Sb", "2a", 0, 0, 0], ["Sb", "6h", 0.482, 0.964, 0.25]], "relaxed_in": "r²SCAN+rVV10", "starting_structure": "a calculated one from the Materials Project"}, "ground_state": {"method": "r²SCAN+rVV10", "program": "our DFT code", "energy_above_hull_meV_per_atom": 0, "magnetic_order": "none"}, "notes_on_the_results": {"notes": ["Aligned by the mean electrostatic potential, HSE06's valence-band top lies 0.16 eV below r²SCAN+rVV10's, and its conduction-band bottom 0.11 eV above r²SCAN+rVV10's, whose gap is 1.11 eV with the supercell's settings. These values leave out spin–orbit coupling, which narrows the ground state's gap by 0.07 eV. Unless it is said below, a deep level stays put while those edges move, so its depth changes by that edge's shift.", "At the level (+1/0) the hole is localised on a pair of Sb that were 4.51 Å apart. Its energy is taken from the orbital that it empties, in the distorted cell with that orbital filled, since r²SCAN would spread it out, and moves with the valence-band top from r²SCAN to HSE06. No negative state was found to be stable in the gap (though the crossing (0/−1) lies only 0.11 eV inside the conduction band).", "At a charge of 0, it has 3 Na at 3.33 to 3.65 Å, 5 Sb at 3.40 to 3.98 Å, 5 K at 3.63 to 4.30 Å and 1 Ga at 3.88 Å, where K had 3 Na at 3.42 to 3.85 Å, 5 Sb at 3.61 to 3.86 Å, 1 Ga at 3.72 Å and 5 K at 3.73 to 4.41 Å. At a charge of +1 the defect has the localised hole. It is shared by two Sb, which close from 4.51 to 4.11 Å and hold 38% and 31% of its orbital.", "At a charge of +2 it or the atoms near it can rearrange, but the best such structure that was found seems to miss being stable by 0.65 eV (which isn't settled) where it comes nearest: it has 1 Na at 2.93 Å, 3 Sb at 3.29 to 3.35 Å, 1 Ga at 3.30 Å and 4 K at 3.58 to 3.96 Å, where K had 3 Na at 3.42 to 3.85 Å, 5 Sb at 3.61 to 3.86 Å, 1 Ga at 3.72 Å and 5 K at 3.73 to 4.41 Å (of which 1 K is now 5.28 Å away, 2 Na are now 4.23 Å away and 2 Sb are now 4.57 to 4.70 Å away), and lies 0.8 Å off the site, and 2 Sb atoms have moved 0.6 to 0.7 Å away from the defect's site, and two Sb have formed a bond of 3.18 Å.", "Where a closed shell's last filled and first empty orbitals lay close in energy and were at least partly localised, our DFT code relaxed it in r²SCAN+rVV10 both without spin and as a triplet. For the charge of +2, where they lay 0.35 eV apart, the triplet puts a hole into the valence band, and so isn't counted as a state of the defect; its total energy is 0.17 eV lower than the closed shell's. With the true, wider gap the defect might hold such a triplet, so the spin at +2 is unsure in r²SCAN+rVV10. For the charge of −2, where they lay 0.08 eV apart, the triplet was then relaxed in VASP too, and there it lies 0.51 eV lower than the closed shell once the spread carriers have moved with the band edges (0.40 eV lower before), and so takes its place. No state with opposed spins and no net moment was sought.", "For the charge of +2 the higher spin is passed over only for how its spread carriers are counted. With the true, wider gap the defect might hold them otherwise than in r²SCAN+rVV10, and that spin might then be the lower. So the energy at a charge of +2 turns on that, and isn't settled.", "These further numbers aren't settled. The distortion that traps the hole costs 0.44 eV, so that its light would peak at 0.79 eV.", "These numbers aren't settled, and are only for information. With the Fermi level at the valence-band top, the formation energy came out at 0.68 eV at a charge of +2.", "At a charge of −2, where it isn't stable, the last carriers may be the band's own, which only so small a cell holds near the defect. An electron that might trap itself beside it wasn't sought. Only the nearest neighbours are listed, so longer bonds may be left out."]}, "run_times": {"this_property": ["Our DFT code, r²SCAN single point (28 atoms, 3×3×3 k-mesh): 24 s on 4 vCPUs (AMD EPYC).", "Our DFT code, r²SCAN single point (28 atoms, 4×4×4 k-mesh): 7 s on 16 vCPUs (AMD EPYC).", "Our DFT code, r²SCAN single point with band energies, 3 runs (28 atoms, 3×3×3 k-mesh): from 12 s (bands at 6 k-points) to 18 s (bands at 18 k-points) on 16 vCPUs (AMD EPYC), summing to 45 s.", "Our DFT code, r²SCAN single point with band energies (28 atoms, 3×3×3 k-mesh, bands at 4 k-points): 36 s on 4 vCPUs (AMD EPYC).", "Our DFT code, HSE06 single point with band energies (28 atoms, 2×2×2 k-mesh, bands at 1 k-point): 2.2 min on 32 vCPUs (AMD EPYC).", "Our DFT code, r²SCAN DFPT Γ-point phonons, permittivity and Born charges with their ground state (28 atoms, 3×3×3 k-mesh, 4×4×4 k-mesh for the density and further k-points of its own for the field's response): 5.2 min on 16 vCPUs (AMD EPYC).", "pydefect, finite-size charge corrections, 27 runs: 2 to 6 s each on 4 vCPUs (AMD EPYC), summing to 75 s.", "Our DFT code, r²SCAN+rVV10 relaxation of a supercell's atoms, to compare its spins, 4 runs (56 atoms, 1 k-point): from 34 s (1 step) to 6.5 min (spin-polarised, 6 steps) on 4 vCPUs (Intel Xeon), summing to 14 min.", "Its runs, timed or not, include those on the perfect crystal, and any on an element, but not those behind its hull of competing phases."]}}